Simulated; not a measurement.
{"formula": "Sc3I7Cl", "space_group": "Cm", "property": "plasma frequency and Fermi velocity", "method": {"name": "r²SCAN+rVV10", "program": "The DFT code and BoltzTraP2 26.3.1", "known_error": "In our tests on 28 metals, its plasma frequencies missed the measured ones by 13% in the median and were mostly too high, most of all in the magnets Fe and FeSn, at 1.7 and 2.6 times the measured."}, "notes": ["BoltzTraP2 interpolated the bands from 433 irreducible k-points. The sums over the Fermi surface are at 300 K, without spin–orbit coupling. The plasma frequency is Drude's, unscreened. All electrons are taken to have one mean free path λ, which isn't calculated. Correlations that make electrons heavier are left out.", "These are the figures of the magnetic order that is given, and can change much with that order.", "The remaining notes are on the crystal's structure and ground state.", "Without a U, r²SCAN+rVV10 can turn an insulating oxide or halide with moments into a metal.", "r²SCAN+rVV10 can give a metal moments that are too large, or that the real one lacks, and can choose the wrong order."], "caution": "Some of these results are doubtful; see the notes after them.", "values": {"plasma_frequency_eV": 1.19, "rms_fermi_velocity_1e5_m_per_s": 2.26, "resistivity_times_mean_free_path_1e-16_ohm_m2": 81.0, "lowest_plasma_frequency_eV": 0.1, "highest_plasma_frequency_eV": 1.48, "resistivity_times_mean_free_path_along_best_axis_1e-16_ohm_m2": 53.5, "resistivity_times_mean_free_path_along_worst_axis_1e-16_ohm_m2": null, "spin_polarisation_of_current_percent": 100}, "structure": {"cell": {"a": 14.014, "b": 8.083, "c": 9.772, "beta": 135.81}, "sites": [["Sc", "2a", 0, 0, 0], ["Sc", "4b", 0.2427, 0.2442, 0.9973], ["I", "2a", 0.4524, 0, 0.2454], ["I", "2a", 0.54, 0, 0.7535], ["I", "2a", 0.9556, 0, 0.2533], ["I", "4b", 0.2047, 0.2506, 0.25], ["I", "4b", 0.2896, 0.2511, 0.7532], ["Cl", "2a", 0.0643, 0, 0.8041]], "relaxed_in": "r²SCAN+rVV10", "starting_structure": "a calculated one from the Alexandria database"}, "ground_state": {"method": "r²SCAN+rVV10", "program": "dft", "energy_above_hull_meV_per_atom": 29, "magnetic_order": "ferromagnetic", "kind_of_order_is_decided_in_this_method": false}, "notes_on_the_results": {"notes": ["The plasma frequency is 1.48 eV along a, 1.44 along b and 0.10 normal to the ab plane, with a root mean square of 1.19.", "The resistivity times λ is 53.5 × 10⁻¹⁶ Ω m² along a, 54.7 along b and 11000 normal to the ab plane, with a harmonic mean of 81.0. A product of over 999 isn't given as a value, since it is only rough, and the k-mesh's noise can make it far too low.", "The mean plasma frequency is 1.19 eV for the majority spin and 0.00 eV for the minority spin, which add in squares. In these sums the two spins have 0.38 and 0.00 states per eV and atom. With one relaxation time, the current's spin polarisation is 100%, in favour of the majority spin.", "A plasma frequency under 0.2 eV may be mostly the k-mesh's noise.", "The remaining notes are on the crystal's structure and ground state.", "The magnetic order is undecided, since the lowest states are too close to rank with confidence.", "The ground state's Fermi level lies about 0.3 eV above a gap of about 1.7 eV, with 1 electron between them for every 11 atoms."]}, "run_times": {"this_property": ["r²SCAN+rVV10 single point with band energies, 5 runs (11 atoms, 256 k-points, spin-polarised): from 1.8 min (bands at 60 k-points) to 3.4 min (bands at 433 k-points) on 16 vCPUs (Intel Xeon), summing to 12 min.", "BoltzTraP2, band interpolation and Boltzmann transport, 3 runs (11 atoms, 6 bands): from 2 s (60 irreducible k-points) to 3 s (433 irreducible k-points) on 4 vCPUs (Intel Xeon), summing to 8 s.", "Together these used 3.2 vCPU-hours."]}}